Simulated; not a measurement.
{"formula": "Rb3ThF7", "space_group": "Cm", "property": "electric field gradients and quadrupole couplings", "method": {"name": "r²SCAN", "program": "dft", "known_error": "In our tests on 74 crystals, 83 quadrupole couplings of various elements lay typically 10% from the measured ones, and within 25% four times in five, though small ones can be far off."}, "notes": ["The gradients are for atoms at rest. Vzz is the tensor's principal value of largest size. A coupling is the size of eQVzz/h, for the isotope's tabulated quadrupole moment Q (Stone, IAEA, INDC(NDS)-0833, 2021). A site's number counts its element's sites in the structure's order.", "Spin–orbit coupling is left out, which can move the gradients at and beside Th. In our tests it moved some heavy elements' by next to nothing, and Bi's in Bi₂Se₃ by over half.", "We haven't compared a gradient at Th with measurement, so the known error doesn't cover it.", "The remaining notes are on the crystal's structure and ground state.", "The gap of a halide in r²SCAN is typically 25 to 35% too narrow, by our tests.", "With spin–orbit coupling a gap in r²SCAN is usually too narrow, so it needn't be nearer the real one than the gap without."], "caution": "Some of these results are doubtful; see the notes after them.", "values": {"sites": {"Rb1": {"Vzz_1e21_V_per_m2": 6.15, "asymmetry": 0.35, "Vzz_axis": "at 81° to its shortest bond (to F)", "isotope": "87Rb", "quadrupole_coupling_size_MHz": 19.9, "highest_NQR_line_MHz": 10.1}, "Rb2": {"Vzz_1e21_V_per_m2": 6.24, "asymmetry": 0.51, "Vzz_axis": "at 65° to its shortest bond (to F)", "isotope": "87Rb", "quadrupole_coupling_size_MHz": 20.2, "highest_NQR_line_MHz": 10.5}, "Th": {"Vzz_1e21_V_per_m2": 5.5, "asymmetry": 0.25, "isotope": "229Th", "quadrupole_coupling_size_MHz": 414, "highest_NQR_line_MHz": 123}, "F1": {"Vzz_1e21_V_per_m2": 2.36, "asymmetry": 0.28}, "F2": {"Vzz_1e21_V_per_m2": 2.05, "asymmetry": 0.55}, "F3": {"Vzz_1e21_V_per_m2": -1.59, "asymmetry": 0.78}, "F4": {"Vzz_1e21_V_per_m2": -1.47, "asymmetry": 0.82}, "F5": {"Vzz_1e21_V_per_m2": 1.84, "asymmetry": 0.96}}}, "structure": {"cell": {"a": 9.103, "b": 8.677, "c": 7.463, "beta": 124.68}, "sites": [["Rb", "2a", 0, 0, 0], ["Rb", "4b", 0.0039, 0.2657, 0.5176], ["Th", "2a", 0.4567, 0, 0.983], ["F", "2a", 0.148, 0, 0.7617], ["F", "2a", 0.3658, 0, 0.2139], ["F", "2a", 0.6395, 0, 0.8631], ["F", "4b", 0.1331, 0.3143, 0.2313], ["F", "4b", 0.372, 0.2186, 0.7741]], "relaxed_in": "r²SCAN", "starting_structure": "a calculated one from the Alexandria database"}, "ground_state": {"method": "r²SCAN", "program": "dft", "energy_above_hull_meV_per_atom": 26, "magnetic_order": "none"}, "notes_on_the_results": {"notes": ["Where the asymmetry is near 1, Vzz's sign and axis say little."]}, "run_times": {"this_property": ["r²SCAN single point with electric field gradients (11 atoms, 180 k-points): 33 s on 4 vCPUs (Intel Xeon)."]}}